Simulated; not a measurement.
{"formula": "Al3BC3", "space_group": "P6_3cm", "property": "doping limits", "method": {"name": "r²SCAN supercells of the charged native defects, at one k-point, corrected for their size, and set against HSE06's band edges", "program": "VASP 6.6.1, with our DFT code for the band edges and the permittivity, and pydefect 0.10.1 for the correction", "known_error": "Where two crystals' limits differed by 0.75 eV or more, the one with the lower value had reached the higher measured carrier density in 26 of 26 p-type pairs, mostly against three oxides, and 36 of 47 n-type ones, and in wide gaps the limits can be too hopeful by 0.7 eV or more."}, "notes": ["A limit is the Fermi level at which the first of these native defects costs nothing, and says nothing of whether a dopant dissolves or is shallow.", "The remaining notes are on the crystal's structure and ground state.", "The gap in r²SCAN is typically 20 to 30% too narrow, by our tests."], "structure": {"cell": {"a": 5.901, "c": 15.854}, "sites": [["Al", "2a", 0, 0, 0], ["Al", "4b", "1/3", "2/3", 0.0288], ["Al", "6c", 0.3201, 0, 0.1442], ["Al", "6c", 0.3474, 0, 0.8894], ["B", "2a", 0, 0, 0.2767], ["B", "4b", "1/3", "2/3", 0.2608], ["C", "2a", 0, 0, 0.186], ["C", "2a", 0, 0, 0.3665], ["C", "4b", "1/3", "2/3", 0.1702], ["C", "4b", "1/3", "2/3", 0.3512], ["C", "6c", 0.3331, 0, 0.0169]], "relaxed_in": "r²SCAN", "starting_structure": "a calculated one from the Alexandria database"}, "values": {"host_band_gap_eV": 2.58, "p_type_limit_above_valence_band_eV": -0.19, "n_type_limit_below_conduction_band_eV": -0.52, "growth_for_these_limits": "the best for each doping"}, "ground_state": {"method": "r²SCAN", "program": "our DFT code", "energy_above_hull_meV_per_atom": 0, "magnetic_order": "none"}, "notes_on_the_results": {"notes": ["The limits are from vacancies of Al, B and C; the vacancy of a whole BC₂ ion; interstitial Al, B and C; the antisites C on Al, C on B, Al on C and B on C. Of the sites of Al and C, only three each were calculated. Net charges are in brackets, with any spin. With its electrons paired, each is taken at its usual charges, or, if it has none, at growing charges of both signs, up to one that is too great for it, and beyond 4 only as far as its ions' full charges lead. Unpaired electrons are tried where one of those states has a level for them. A listed state needn't be the defect's stable one anywhere in the gap, and at a high charge may include carriers that the host traps beside it. No molecular ion was calculated as an interstitial. The supercell has 126 atoms, and its images lie 10.2 Å apart. There, at one mean-value k-point, away from Γ, VASP relaxed 65 defect structures with PBEsol, and then, with r²SCAN, each defect's best at each charge that it held. A relaxation stops, often at its first step in the second functional, once it is predicted to gain under 4 meV more in the first or 8 meV in the second, and that gain is counted. One that runs out of steps may have up to 50 meV left. The size correction (after Kumagai and Oba) uses a static permittivity of 8.8 to 16.7 by axis.", "Aligned by the mean electrostatic potential, HSE06's valence-band top lies 0.43 eV below r²SCAN's, and its conduction-band bottom 0.04 eV above r²SCAN's, whose gap is 2.10 eV with the supercell's settings. The chemical potentials are bounded by the crystal's competing phases, calculated in our DFT code with r²SCAN at 0 K. Any lower form of its own formula is ignored.", "p-type limit: −0.19 eV, counted from the valence-band top into the gap, and so inside the band. Only with the Fermi level there would interstitial B (3+) and C on B (+) cost nothing. In a gap this wide, the error in that edge leaves it open whether p-type doping is hindered. This is in the growth that favours p-type doping most, with chemical potentials, counted from the elements at 0 K, of −0.21 eV for Al, −0.20 eV for B and −0.23 eV for C, in equilibrium with solid Al₄C₃ from the Materials Project.", "In that growth, with the Fermi level at the valence-band top, the formation energies, in the order in which the donors would pin it, are 0.58 eV for interstitial B (3+), 0.19 eV for C on B (+), 0.65 eV for interstitial Al (3+), 0.43 eV for the C vacancy (2+), 1.13 eV for the BC₂ vacancy (4+, spin 1/2), 1.53 eV for the BC₂ vacancy (5+), 1.50 eV for interstitial B (2+, spin 1/2), 2.11 eV for interstitial Al (2+, spin 1/2), 4.33 eV for interstitial C (4+), 3.97 eV for interstitial C (3+, spin 1/2), 3.05 eV for interstitial C (2+), 1.73 eV for the C vacancy (+, spin 1/2), 3.54 eV for interstitial C (+, spin 1/2) and 3.83 eV for C on Al (+). Where a defect costs more at a greater charge, by these energies it never takes that charge with the Fermi level in the gap. Interstitial B (3+) has 3 C at 1.65 Å.", "n-type limit: −0.52 eV, counted from the conduction-band bottom into the gap, and so inside the band. Only with the Fermi level there would the B vacancy (3−) and B on C (−) cost nothing. This is in the growth that favours n-type doping most, with chemical potentials, counted from the elements at 0 K, of −0.26 eV for Al, −0.10 eV for B and −0.22 eV for C, in equilibrium with solid B₄C from the Materials Project.", "In that growth, with the Fermi level at the conduction-band bottom, the formation energies, in the order in which the acceptors would pin it, are 1.57 eV for the B vacancy (3−), 0.52 eV for B on C (−), 1.66 eV for the Al vacancy (3−), 2.23 eV for interstitial C (3−, spin 1/2), 3.15 eV for interstitial C (4−), 1.79 eV for the B vacancy (2−, spin 1/2), 3.98 eV for the C vacancy (4−), 2.10 eV for the C vacancy (2−), 2.22 eV for interstitial C (2−), 2.64 eV for the Al vacancy (2−, spin 1/2), 2.52 eV for the C vacancy (−, spin 1/2), 3.71 eV for interstitial C (−, spin 1/2) and 6.17 eV for Al on C (−). Where a defect costs more at a greater charge, by these energies it never takes that charge with the Fermi level in the gap. Around the B vacancy (3−), its 2 nearest C (at first 1.43 Å away) move by 0.2 to 0.4 Å outwards.", "HSE06 often falls short in a gap this wide. DD-RSH-CAM, a hybrid whose exact exchange follows the crystal's screening in r²SCAN, puts the band edges 2.9 eV apart, by our DFT code and without spin–orbit coupling. With its edges in place of HSE06's, the same defects would give a p-type limit of −0.07 eV and an n-type limit of −0.31 eV. In our tests on four oxides and nitrides, published n-type limits lay within about 0.2 eV of DD-RSH-CAM's, and three p-type ones between the two hybrids'.", "The C vacancy (4+) and the C vacancy (3+) are left out, since each doesn't hold that charge here, and takes electrons from the valence band or from distant atoms. The C vacancy (3−) is left out, since it doesn't hold that charge here, and gives electrons to the conduction band or to distant atoms. Whether a defect holds a charge was tested only in PBEsol or r²SCAN, so a state that is left out might be held with the Fermi level between r²SCAN's band edge and HSE06's. The p-type limit lies beyond r²SCAN's own band edge, so such a state could pin the Fermi level sooner."]}, "run_times": {"this_property": ["Our DFT code, r²SCAN single point (42 atoms, 32 k-points): 20 s on 4 vCPUs (Intel Xeon).", "Our DFT code, HSE06 single point with band energies (42 atoms, 32 k-points, bands at 1 k-point): 2.8 min on 16 vCPUs (Intel Xeon).", "Our DFT code, r²SCAN single point with band energies (42 atoms, 50 k-points, bands at 4 k-points): 18 s on 16 vCPUs (Intel Xeon).", "Our DFT code, r²SCAN DFPT Γ-point phonons, permittivity and Born charges with their ground state (42 atoms, 50 k-points, further k-points of its own for the field's response): 4.0 min on 16 vCPUs (Intel Xeon).", "pydefect, finite-size charge corrections, 92 runs: 2 to 8 s each on 4 vCPUs (AMD EPYC), summing to 6.0 min.", "Our DFT code, r²SCAN DFPT permittivity and Born charges with their ground state (42 atoms, 50 k-points, further k-points of its own for the field's response): 35 s on 16 vCPUs (AMD EPYC).", "Our DFT code, RPA@r²SCAN dielectric matrix at one q-point with its ground state (42 atoms, 4 k-points, 1,994 empty bands, 150 eV screening cutoff): 96 s on 16 vCPUs (Intel Xeon).", "Our DFT code, DD-RSH-CAM single point (42 atoms, 32 k-points): 88 s on 16 vCPUs (Intel Xeon).", "Our DFT code, DD-RSH-CAM's screened stand-in single point with band energies (42 atoms, 32 k-points, bands at 1 k-point): 2.9 min on 16 vCPUs (Intel Xeon).", "Its runs, timed or not, include those on the perfect crystal, and any on an element, but not those behind its hull of competing phases."]}}